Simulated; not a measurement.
{"formula": "Sr2ScTaS6", "space_group": "P2_1/c", "property": "Seebeck coefficient against doping and temperature", "of": {"carriers": "electrons"}, "method": {"name": "Boltzmann equation at a constant relaxation time, on r²SCAN's bands with spin–orbit coupling", "program": "The DFT code and BoltzTraP2 26.3.1", "known_error": "In our only tests with gaps over 1 eV in r²SCAN, on three oxides and TiCoSb, whose gaps reach 2.2 eV, it fell short of all 14 measured coefficients, typically by a third. Our checks add no k-points between the lines that a note describes, so a value can occasionally be off by several times what they show, above all where many bands cross near an edge, as in a supercell."}, "notes": ["Each mass is that of one parabolic band with as many electrons and the same conductivity or Seebeck coefficient. Those are of the electrons alone, and count the undoped crystal's own among them.", "The values without an axis are for grains of all orientations side by side. In so low a symmetry the axes are the conductivity's principal ones, which are found anew at each doping and temperature.", "While one sign of carrier conducts, the coefficient depends on how the relaxation time changes with energy, and not on its length. The second set of values has scattering in proportion to the density of states, which in doped crystals missed measurements by more, nearly always falling short, and sometimes had the wrong sign.", "The highest power factor is sought among the dopings of 10¹⁷ to 10²¹ per cm³ that give the coefficient the carriers' own sign, and leave the Fermi level within 0.5 eV of the gap.", "Doping only moves the Fermi level in the static crystal's bands, which is crude at 10²¹ per cm³. Phonon drag and polarons are left out, and whether the crystal can be so doped or so heated isn't calculated.", "The remaining notes are on the crystal's structure and ground state.", "The gap in r²SCAN is typically 20 to 30% too narrow, by our tests.", "With spin–orbit coupling a gap in r²SCAN is usually too narrow, so it needn't be nearer the real one than the gap without."], "caution": "Some of these results are doubtful; see the notes after them.", "values": {"net_doping_per_cm3": [1e+18, 1e+19, 1e+20, 1e+21], "seebeck_coefficient_microvolt_per_K": {"300 K": [-549, -358, -188, -50], "600 K": [-656, -459, -265, -92], "900 K": [-689, -505, -308, -123]}, "seebeck_coefficient_with_scattering_by_density_of_states_microvolt_per_K": {"300 K": [-392, -208, -100, -34], "600 K": [-557, -362, -190, -64], "900 K": [-614, -436, -248, -88]}, "seebeck_coefficient_by_axis_microvolt_per_K": {"best conducting": {"300 K": [-555, -362, -185, -41], "600 K": [-648, -450, -256, -81], "900 K": [-680, -494, -297, -112]}, "second": {"300 K": [-540, -351, -189, -57], "600 K": [-663, -466, -274, -100], "900 K": [-699, -514, -318, -131]}, "third": {"300 K": [-549, -358, -192, -54], "600 K": [-662, -465, -272, -97], "900 K": [-691, -511, -315, -128]}}, "conductivity_over_relaxation_time_1e18_per_ohm_m_s": {"300 K": [0.054, 0.54, 5.2, 44], "600 K": [0.049, 0.49, 4.8, 42], "900 K": [0.045, 0.44, 4.4, 38]}, "conductivity_over_relaxation_time_by_axis_1e18_per_ohm_m_s": {"best conducting": {"300 K": [0.073, 0.73, 7.3, 53], "600 K": [0.065, 0.64, 6.3, 49], "900 K": [0.057, 0.56, 5.4, 45]}, "second": {"300 K": [0.05, 0.49, 4.6, 44], "600 K": [0.045, 0.45, 4.4, 42], "900 K": [0.043, 0.42, 4.2, 39]}, "third": {"300 K": [0.04, 0.4, 3.9, 35], "600 K": [0.037, 0.37, 3.7, 34], "900 K": [0.036, 0.35, 3.4, 31]}}, "undoped_seebeck_coefficient_microvolt_per_K": {"600 K": -368, "900 K": -405}, "undoped_seebeck_coefficient_with_scattering_by_density_of_states_microvolt_per_K": {"600 K": 18, "900 K": -209}, "undoped_seebeck_coefficient_by_axis_microvolt_per_K": {"best conducting": {"600 K": -474, "900 K": -465}, "second": {"600 K": -406, "900 K": -432}, "third": {"600 K": -179, "900 K": -292}}, "undoped_conductivity_over_relaxation_time_1e18_per_ohm_m_s": {"600 K": 9.4e-05, "900 K": 0.0086}, "undoped_conductivity_over_relaxation_time_by_axis_1e18_per_ohm_m_s": {"best conducting": {"600 K": 0.00012, "900 K": 0.01}, "second": {"600 K": 8.5e-05, "900 K": 0.0081}, "third": {"600 K": 8.2e-05, "900 K": 0.0074}}, "undoped_carriers_of_each_sign_per_cm3": {"600 K": 1200000000000000.0, "900 K": 1.4e+17}, "fermi_level_above_the_conduction_band_bottom_eV": {"300 K": [-0.07, -0.01, 0.06, 0.21], "600 K": [-0.24, -0.12, 0.01, 0.2], "900 K": [-0.42, -0.24, -0.06, 0.18]}, "conductivity_mass_in_electron_masses": {"300 K": [0.52, 0.52, 0.54, 0.64], "600 K": [0.58, 0.58, 0.59, 0.68], "900 K": [0.64, 0.64, 0.65, 0.73]}, "seebeck_mass_in_electron_masses": {"300 K": [1.5, 1.6, 1.9, 1.7], "600 K": [1.8, 1.8, 1.8, 1.6], "900 K": [1.7, 1.7, 1.7, 1.5]}, "highest_power_factor_over_relaxation_time_1e10_W_per_m_K2_s": {"300 K": 20, "600 K": 44, "900 K": 64}, "doping_at_that_power_factor_per_cm3": {"300 K": 2e+20, "600 K": 4e+20, "900 K": 5e+20}, "seebeck_coefficient_at_that_power_factor_microvolt_per_K": {"300 K": -141, "600 K": -159, "900 K": -170}, "gap_of_these_bands_eV": 1.15}, "structure": {"cell": {"a": 6.684, "b": 7.028, "c": 11.73, "beta": 124.59}, "sites": [["Sr", "4e", 0.2734, 0.0776, 0.75], ["Sc", "2a", 0, 0, 0], ["Ta", "2d", 0.5, 0, 0.5], ["S", "4e", 0.1662, 0.0139, 0.2561], ["S", "4e", 0.2465, 0.6918, 0.0456], ["S", "4e", 0.3574, 0.2049, 0.0457]], "relaxed_in": "r²SCAN", "starting_structure": "a calculated one from the Alexandria database"}, "ground_state": {"method": "r²SCAN", "program": "dft", "energy_above_hull_meV_per_atom": 33, "magnetic_order": "none"}, "notes_on_the_results": {"notes": ["The undoped crystal's own electrons and holes change the coefficient by 10 μV/K or more up to 10¹⁸ per cm³ at 900 K, and the second set's often at heavier doping and lower temperature too. Those values hang on the gap, and on giving electrons and holes the same relaxation time. r²SCAN usually makes a gap too narrow. HSE06 gives these bands a gap of 1.62 eV.", "The bands have a gap of 1.15 eV, against a gap of 1.25 eV without spin–orbit coupling.", "Within 0.3 eV of their bottom, the conduction bands have minima at Γ (one valley), at the zone-boundary point k = (0.5, 0.5, −0.5) (one valley, 0.03 eV higher), at the zone-boundary point k = (0.5, 0.5, −0.5) (one valley, 0.06 eV higher), at Γ (one valley, 0.07 eV higher) and further off at other points. Here k is in the reciprocal axes of the conventional cell. Valleys with a barrier of under 15 meV between them count as one. Where two bands cross, the interpolation can make the crossing look like a valley.", "The sums count the calculated bands' states within 1.2 eV of the band edges, with BoltzTraP2's limit on the Fermi function's argument (fd._FD_XMAX) set to 60. For the second set, our script finds the mean squared velocity at each energy in bins of 0.005 meV, on up to eight randomly shifted k-meshes.", "BoltzTraP2 interpolated the bands from 1,166 k-points that symmetry leaves distinct, and misses further points near the edges by about 1 meV. The crystal's lattice planes lie up to 9.7 Å apart, so each k-point near a band edge was put on a line of 12 across the zone, at right angles to those planes. As a check, the sums were repeated with lines of half as many, and with a Fourier series that is smoother from one line to the next, each time with other random shifts. That changes the given tables of Seebeck coefficients and conductivities by 3% or less, with a coefficient's size taken as at least 86 μV/K and at most 500.", "The undoped values hang on the gap, and the coefficient above all on the assumption that electrons and holes have the same relaxation time. At 600 K the two sets disagree even in its sign, so the bands alone don't settle it. At 600 K they hold only for a perfect crystal, since a real one's defects can outnumber so few carriers. At 300 K so few carriers cross the gap that they aren't given."]}, "run_times": {"this_property": ["r²SCAN+SOC single point with band energies, 4 runs (20 atoms, 24 k-points): from 37 s (bands at 33 k-points) to 2.3 min (bands at 133 k-points) on 16 vCPUs (Intel Xeon), summing to 7.0 min.", "r²SCAN+SOC single point with band energies, 4 runs (20 atoms, 24 k-points): from 96 s (bands at 201 k-points) to 4.3 min (bands at 200 k-points) on 16 vCPUs (Intel Xeon), summing to 11 min.", "BoltzTraP2, band interpolation and Boltzmann transport, 3 runs (20 atoms, 19 bands): from 20 s to 29 s (both of those: 1,166 irreducible k-points) on 4 vCPUs, summing to 69 s.", "BoltzTraP2, band interpolation and search for valleys (20 atoms, 19 bands, 369 irreducible k-points): 3 s on 4 vCPUs (AMD EPYC).", "Together these used 4.9 vCPU-hours."]}}